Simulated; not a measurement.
{"formula": "InAs", "space_group": "F-43m", "property": "surface energy and band edges", "of": {"face": "(1 1 1)", "terminations": ["half a plane of In, with As at 2.63 Å beneath it as cut", "half a plane of In, with As at 0.88 Å beneath it as cut"]}, "method": {"name": "r²SCAN+rVV10 on a slab", "program": "dft"}, "notes": ["The cut leaves half of one plane on each side, and a face that ends in a whole plane can have very different values. The measurements needn't be of this ending.", "The cut breaks 12.5 In–As (2.63 Å) bonds per nm², for the two new faces together.", "The slab's two sides differ, so its energy and stress are their means, and any pair of numbers is in the order of the terminations.", "The slab is bare and stoichiometric. A learned potential (PET-OMat) chose its cut."], "caution": "Some of these results are doubtful; see the notes after them.", "structure": {"cell": {"a": 6.083}, "sites": [["In", "4a", 0, 0, 0], ["As", "4c", 0.25, 0.25, 0.25]], "relaxed_in": "r²SCAN+rVV10", "starting_structure": "a measured one from the Crystallography Open Database", "slab": {"atoms": 24, "thickness_A": 21.1, "surface_cell": {"a": 4.3, "b": 7.45, "gamma": 90.0}}}, "values": {"mean_surface_energy_J_per_m2": null, "ionisation_energy_eV": null, "electron_affinity_eV": null}, "measured": ["The measured ionisation energy is 5.42 eV, on the (110) face (quoted by Cipriano et al., Nanoscale, 2020).", "The measured electron affinity is 4.9 eV (quoted by Smołka et al., Materials, 2022).", "A measured value depends on the face, and on how clean and flat the surface was."], "ground_state": {"method": "r²SCAN+rVV10", "program": "dft", "energy_above_hull_meV_per_atom": 0, "magnetic_order": "none"}, "notes_on_the_results": {"notes": ["As cut, the slab seems to have an electric field inside, from a polar cut or from charge that passes between its sides, and it wasn't relaxed. Another termination of this face needn't have one. Such a field tilts a slab's levels, and makes its energy depend on its thickness. So its figures are unreliable, and none is given as a value.", "The remaining notes are on the crystal's structure and ground state.", "In r²SCAN+rVV10, a gap as narrow as this crystal's is often half the real one, or less."], "on_the_method": {"known_error": "None applies, since it gives no value."}}, "run_times": {"this_property": ["The learned potential PET-OMat, first guess at the structure, which DFT may not use (2 atoms): 12 s on 4 vCPUs (AMD EPYC).", "The learned potential PET-OMat, screening and relaxations of candidate slabs, 4 runs (at most 128 atoms): from 22 s (1 face) to 79 s (7 faces) on 16 vCPUs, summing to 2.7 min.", "r²SCAN+rVV10 relaxation in a fixed cell, 4 runs (cell with vacuum): from 63 s (14 atoms, 24 k-points, 4 steps) to 3.4 min (20 atoms, 24 k-points, 5 steps) on 16 vCPUs, summing to 7.7 min.", "r²SCAN+rVV10 single point, 11 runs: from 4 s (2 atoms, 490 k-points) to 59 s (4 atoms, 1,976 k-points) on 4 vCPUs (AMD EPYC), summing to 3.9 min.", "r²SCAN+rVV10 single point, 9 runs: from 14 s (12 atoms, 169 k-points, cell with vacuum) to 20 min (48 atoms, 56 k-points, cell with vacuum) on 16 vCPUs, summing to 29 min.", "r²SCAN+rVV10 single point with band energies, 2 runs (cell with vacuum): 54 s (20 atoms, 35 k-points, bands at 26 k-points) and 1.9 min (28 atoms, 25 k-points, bands at 16 k-points) on 16 vCPUs.", "r²SCAN+rVV10 single point with band energies (2 atoms, 7×7×7 k-mesh, bands at 1 k-point): 2 s on 4 vCPUs (AMD EPYC).", "HSE06 single point with band energies, 2 runs (2 atoms, 7×7×7 k-mesh): 31 s (bands at 1 k-point) and 31 s (bands at 2 k-points) on 16 vCPUs (Intel Xeon).", "HSE06 single point, 2 runs (cell with vacuum): 1.8 min (14 atoms, 12 k-points) and 2.5 min (20 atoms, 9 k-points) on 16 vCPUs (AMD EPYC).", "Together these used 13 vCPU-hours.", "These runs were for 5 cuts of its faces together."]}}